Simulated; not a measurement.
{"formula": "YVO4", "space_group": "I4_1/amd", "property": "the optical frequencies, with the atoms that move in each", "method": {"name": "lattice dynamics at Γ, starting from the crystal as relaxed in PBE+D3", "program": "our DFT code", "run_in": "PBE+D3", "as_run": ["Our DFT code calculated the vibrations at Γ by perturbation theory in PBE+D3, for the relaxed crystal."], "in_general": "The harmonic frequencies at the zone centre of the primitive cell are calculated in the ground state's own method and magnetic order, for a metal or an insulator. They leave out the longitudinal shift, anharmonicity and the rest of the zone, so they can't show that a crystal is stable. Against 15 or more crystals' measurements, r²SCAN's and HSE06's highest frequency was typically 2 or 3% off, more if soft. Our DFT code gives the force constants, or VASP the forces on displaced atoms, from which our own scripts take them. The scripts impose the crystal's symmetry and the acoustic sum rule, and find the modes."}, "notes": ["Our DFT code calculated the vibrations at Γ by perturbation theory in PBE+D3, for the relaxed crystal."], "values": {"lowest_optical_vibration_at_Γ_in_cm⁻¹": 85, "highest_vibration_at_Γ_without_the_longitudinal_shift_in_cm⁻¹": 892}, "structure": {"origin_choice": 2, "cell": {"a": 7.136, "c": 6.29}, "sites": [["Y", "4a", 0, 0.75, 0.125], ["V", "4b", 0, 0.25, 0.375], ["O", "16h", 0, 0.0651, 0.2011]], "relaxed_in": "PBE+D3", "starting_structure": "a measured one from the Crystallography Open Database"}, "notes_on_the_results": {"notes": ["Optical vibrations at Γ in cm⁻¹, each with the element that has the largest share of its kinetic energy: 85 (100% O), 134 (×2, 48% Y), 153 (87% Y), 157 (×2, 76% O), 171 (100% O), 191 (×2, 41% O), 222 (52% Y), 251 (×2, 80% O), 252 (×2, 44% O), 256 (100% O), 259 (49% O), 302 (×2, 79% O), 339 (100% O), 367 (100% O), 377 (×2, 87% O), 439 (64% O), 442 (100% O), 474 (79% O), 776 (×2, 68% O), 804 (62% O), 812 (68% O), 830 (×2, 70% O), 876 (100% O), 892 (100% O). In a polar crystal these are the transverse frequencies.", "Each element's frequency in cm⁻¹, if one of its atoms moved in every primitive cell, all in step, with the other atoms held, as a root mean square over sites and directions: Y 179, V 503 and O 488. The root mean square of all the frequencies at Γ, with the three acoustic ones as zero, is 454 cm⁻¹."]}, "run_times": {"this_calculation": ["Our DFT code, PBE+D3 DFPT Γ-point phonons with their ground state (12 atoms, 5×5×5 k-mesh): 27 s on 16 vCPUs (AMD EPYC)."]}}